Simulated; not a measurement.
{"formula": "C8H16Cl3N4S2Sb", "space_group": "P-1", "property": "effective masses", "method": {"name": "r²SCAN+rVV10 without spin–orbit coupling or phonons, as the bare bands' conductivity masses, averaged over each edge's carriers at 300 K", "program": "The DFT code and BoltzTraP2 26.3.1", "known_error": "We have no test on crystals of molecules or on bands as narrow as its electrons', whose masses depend strongly on the functional, and whose real carriers often hop as small polarons."}, "notes": ["A carrier's mass is the harmonic mean over directions.", "The distance to the next band is the least at one k-point, among the states within 0.1 eV of the edge.", "A density-of-states mass gives the effective density of states at 300 K, and can lie under the conductivity mass where a band isn't parabolic.", "Spin–orbit coupling on its heavy atoms can change the masses markedly.", "Coordinates of k are in the reciprocal axes of the conventional cell.", "The remaining notes are on the crystal's structure and ground state.", "In a crystal of molecules, the gap in r²SCAN+rVV10 was typically 35 to 45% narrower than by G₀W₀ in our tests."], "structure": {"cell": {"a": 7.4, "b": 10.224, "c": 11.839, "alpha": 72.31, "beta": 84.71, "gamma": 73.73}, "sites": [["N", "2i", 0.04, 0.1881, 0.4709], ["N", "2i", 0.2359, 0.2815, 0.964], ["N", "2i", 0.3457, 0.1915, 0.4885], ["N", "2i", 0.4435, 0.2325, 0.8159], ["H", "2i", 0.0569, 0.5919, 0.6077], ["H", "2i", 0.0665, 0.8571, 0.4929], ["H", "2i", 0.0952, 0.703, 0.6886], ["H", "2i", 0.1411, 0.5001, 0.8786], ["H", "2i", 0.1328, 0.2514, 0.0209], ["H", "2i", 0.1667, 0.4187, 0.2277], ["H", "2i", 0.2375, 0.2294, 0.2613], ["H", "2i", 0.234, 0.4545, 0.0214], ["H", "2i", 0.3015, 0.411, 0.4092], ["H", "2i", 0.3783, 0.6385, 0.2546], ["H", "2i", 0.3822, 0.4422, 0.7058], ["H", "2i", 0.451, 0.5446, 0.8553], ["H", "2i", 0.4657, 0.1491, 0.5379], ["H", "2i", 0.4764, 0.2987, 0.3421], ["H", "2i", 0.4446, 0.6278, 0.0507], ["H", "2i", 0.4872, 0.8387, 0.2285], ["Sb", "2i", 0.0149, 0.0602, 0.8029], ["C", "2i", 0.0051, 0.3111, 0.3659], ["C", "2i", 0.1892, 0.3187, 0.2989], ["C", "2i", 0.2024, 0.1359, 0.526], ["C", "2i", 0.2534, 0.426, 0.9386], ["C", "2i", 0.3249, 0.1947, 0.9017], ["C", "2i", 0.3366, 0.3127, 0.383], ["C", "2i", 0.4453, 0.4338, 0.8836], ["C", "2i", 0.4773, 0.3733, 0.7788], ["S", "2i", 0.2386, 0.9829, 0.6482], ["S", "2i", 0.2922, 0.0241, 0.9373], ["Cl", "2i", 0.0075, 0.3208, 0.7041], ["Cl", "2i", 0.135, 0.778, 0.8939], ["Cl", "2i", 0.2814, 0.9181, 0.3543]], "relaxed_in": "r²SCAN+rVV10", "starting_structure": "a measured one from the Crystallography Open Database"}, "values": {"electron_mass_mₑ": 6.1, "electron_masses_by_direction_mₑ": {"at 3° from a": 3.0, "at 15° from b": 8.4, "at 5° from the normal to the ab plane": 25}, "electron_density_of_states_mass_mₑ": 5.3, "effective_density_of_conduction_states_at_300_K_per_cm3": 3e+20, "conduction_bottom_at": "zone-boundary point k = (0, 0, 0.5)", "distance_to_the_next_conduction_band_eV": 0.03, "hole_mass_mₑ": 2.6, "hole_masses_by_direction_mₑ": {"at 13° from c": 1.2, "at 22° from a": 4.0, "at 14° from the normal to the ac plane": 13}, "hole_density_of_states_mass_mₑ": 4.0, "effective_density_of_valence_states_at_300_K_per_cm3": 2e+20, "valence_top_at": "near k = (−0.31, 0.36, 0.42)", "distance_to_the_next_valence_band_eV": 0.17}, "ground_state": {"method": "r²SCAN+rVV10", "program": "dft", "energy_above_hull_meV_per_atom": 176, "magnetic_order": "none"}, "run_times": {"this_property": ["r²SCAN+rVV10 single point with band energies, 6 runs (68 atoms, 12 k-points): from 16 s (bands at 2 k-points) to 3.2 min (bands at 320 k-points) on 16 vCPUs, summing to 11 min.", "BoltzTraP2, band interpolation and Boltzmann transport (68 atoms, 7 bands, 550 irreducible k-points): 4 s on 4 vCPUs (AMD EPYC).", "Together these used 2.9 vCPU-hours."]}}